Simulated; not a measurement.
{"material": "amorphous SiO₂/largely crystalline HfO₂ with an oxide layer of 75% Th and 25% Sr", "family": "dipole layers between amorphous silica and largely crystalline hafnia", "design": {"dopant": "Sr", "codopant": "Th", "share": 75}, "added_cations_1e14_per_cm2": {"Sr": 1.81, "Th": 5.44}, "method": "Learned potentials made this structure. NEP89 quenched the two films, and PET-MAD relaxed them, and then, with every mass set to 25 u, melted the middle of the stack at 5000 K, held it at 3200 K for 4.5 ps, cooled it to 1400 K in 9 ps and then to 100 K, and relaxed it. r²SCAN at 500 eV (PAW, Γ point, dipole correction) then relaxed it for up to 12 steps, towards 0.12 eV/Å. Atoms tagged 0 stayed where the potentials put them, and those tagged 2 moved as one body. The undoped stacks' and crystalline oxides' values were calculated beforehand in the DFT code, with the same PAW files. A threshold shift is the vacuum step of a blank, which is the same stack with a layer of HfO₂, less this stack's.", "check_against_measurements": "This method missed its check: for six elements, differences between mean shifts were 0.32 V off, where 0.25 was allowed and predicting no change gives 0.44. That supports a large change's direction, and not its size. The other quantities are unchecked. Measured with Sr alone, in other stacks: the most negative of five caps of unknown dose (Kirsch et al., Applied Physics Letters, 2008), whose shifts were 0.25 to 0.6 V in size (Sivasubramani et al., VLSI Symposium 2007). No measured shift was compared for Th.", "limits": "There is no silicon channel, gate metal or fixed charge, and the layer was put at the interface by hand. The potentials have no explicit long-range electrostatics. PET-MAD's energies favour large dipoles more than r²SCAN's do, so it probably exaggerates differences between layers. The slab's free faces can set its gap. The melt's height is fixed by an assumed volume for each oxide, which the added thickness mostly repeats.", "note": "This is one small glass. Its step scatters from glass to glass by 0.6 to 1.2 V, depending on the layer, so only the mean of many is a prediction. A state's shares are as the DFT code divides it among the atoms, and another division would give other shares.", "zero_of_the_shifts": "The blank only adds HfO₂ to HfO₂, which should shift nothing, yet its vacuum step lies 0.26 ± 0.05 V from that of the stack with no layer, for an unknown cause. So the zero of these shifts is unsure by about that much, and those from the blank were mostly more negative than the measured ones.", "threshold_shift_of_all_cells_V": {"mean": -0.555, "standard_error": 0.072, "cells": 128, "mean_from_the_stack_with_no_layer": -0.291}, "r2SCAN": {"vacuum_step_hafnia_less_silica_eV": 0.44, "slab_gap_eV": 3.56, "highest_filled_state_shares": {"Si": 0.0, "O": 0.91, "Hf": 0.04, "Th": 0.05, "Sr": 0.0}, "lowest_empty_state_shares": {"Si": 0.27, "O": 0.65, "Hf": 0.0, "Th": 0.06, "Sr": 0.02}, "threshold_shift_V": -1.844, "largest_force_left_eV_per_angstrom": 0.084, "dopants": {"Sr": {"effective_coordination_number": 4.29, "oxygen_bond_angstrom": 2.487, "share_of_its_oxygens_on_Si": 0.56, "share_of_its_oxygens_on_Hf": 0.33}, "Th": {"effective_coordination_number": 5.85, "oxygen_bond_angstrom": 2.325, "share_of_its_oxygens_on_Si": 0.26, "share_of_its_oxygens_on_Hf": 0.74}}, "Si_O_Si_bridges": 41, "oxygens_on_one_Si": 14, "O_O_bonds": 0}, "structure_from_the_learned_potentials": {"cell_angstrom": [10.5, 10.5, 29.0], "elements": "Si O Si O O Si Si O Si O O O O Si O Si O O O O Si O Si O O Si Si Si O O O O Si O O Si O O O Si O O O Si O Si O O O O O O O Si Si O O O O O O O Si Si Si O Si O O Si O O O Hf O O O Hf Hf O Hf O O O O O O O O O O Hf O O O Hf O O O Hf O O O O O Hf O O O Hf O Hf O Hf Hf O Hf O O O O O Hf Hf O Hf Hf O O O Hf O Hf Hf O O Hf O O O Hf O Hf Hf Th Th O O Th O O O O Th O Sr O Th O Th O O O O Sr O", "tags": "0000110001101111111110100001111010101101010011010100110011100000000011001221112122121221222111111121221122212212212212111222111122122112212221111111111111111111111111", "positions_angstrom": [[4.75, 7.036, 8.378], [2.42, 5.132, 5.632], [0.911, 1.338, 5.897], [9.968, 1.146, 5.128], [4.046, 6.474, 17.294], [7.364, 5.666, 9.035], [4.015, 5.354, 6.01], [6.361, 6.863, 8.588], [9.177, 10.267, 5.561], [10.107, 7.975, 9.424], [3.178, 1.492, 11.599], [8.077, 5.046, 7.731], [7.884, 7.67, 15.712], [3.11, 8.231, 10.514], [6.494, 4.426, 9.619], [3.288, 5.185, 18.0], [2.97, 3.63, 10.002], [8.8, 8.408, 11.713], [3.815, 9.537, 11.137], [2.138, 8.653, 9.281], [1.648, 4.432, 9.239], [4.184, 5.686, 7.619], [1.436, 6.491, 12.557], [8.884, 2.545, 7.843], [4.571, 6.675, 5.222], [6.017, 2.934, 5.985], [1.333, 4.062, 6.226], [3.91, 2.291, 10.38], [0.099, 6.486, 11.623], [5.341, 2.854, 11.127], [10.364, 2.169, 12.016], [9.097, 10.41, 7.201], [8.007, 4.872, 14.276], [2.568, 8.235, 5.241], [1.276, 10.083, 11.89], [8.727, 3.839, 6.87], [1.989, 6.068, 18.494], [6.936, 1.504, 9.527], [7.56, 3.459, 5.78], [9.465, 7.294, 10.773], [10.188, 4.301, 6.232], [4.422, 1.259, 9.192], [1.618, 2.688, 5.391], [0.97, 7.788, 8.594], [1.458, 6.108, 9.01], [9.851, 2.608, 10.588], [4.386, 8.223, 7.318], [9.457, 5.609, 14.114], [6.209, 0.022, 7.237], [9.8, 1.177, 9.707], [0.701, 8.116, 7.059], [10.209, 9.089, 5.041], [4.032, 6.36, 14.232], [2.816, 10.457, 12.13], [6.171, 10.5, 5.607], [0.667, 1.459, 7.497], [8.344, 6.24, 10.192], [0.248, 1.169, 14.422], [4.253, 7.271, 9.882], [5.818, 1.536, 5.146], [7.659, 10.104, 5.031], [1.819, 3.884, 7.747], [4.148, 8.184, 5.695], [5.887, 1.155, 8.347], [1.2, 8.951, 5.755], [4.926, 4.071, 5.592], [9.696, 1.158, 8.087], [5.078, 9.391, 5.106], [0.287, 3.783, 9.906], [6.805, 2.981, 10.287], [1.77, 10.483, 5.767], [5.759, 2.565, 7.556], [8.5, 1.365, 16.181], [4.291, 2.584, 23.545], [0.291, 9.588, 21.956], [4.157, 2.121, 18.42], [5.293, 3.999, 15.39], [3.885, 2.432, 16.167], [6.957, 7.834, 22.442], [9.055, 9.502, 17.469], [4.294, 6.083, 23.544], [3.148, 0.835, 23.966], [3.805, 9.901, 18.875], [5.59, 7.833, 23.914], [1.292, 7.194, 14.035], [0.293, 6.086, 21.956], [5.542, 9.587, 21.958], [2.461, 8.461, 16.42], [0.338, 4.334, 23.911], [8.067, 2.584, 22.153], [8.07, 6.085, 22.151], [2.515, 0.976, 18.625], [9.277, 0.654, 19.923], [1.262, 9.704, 18.322], [5.258, 8.5, 15.065], [5.758, 6.116, 19.814], [9.471, 4.853, 19.263], [10.049, 9.168, 14.8], [8.398, 4.335, 23.964], [0.404, 6.034, 19.822], [5.539, 2.586, 21.958], [3.149, 7.835, 23.966], [1.574, 7.937, 20.239], [6.536, 9.071, 17.964], [0.288, 2.583, 21.953], [9.543, 2.583, 23.541], [3.147, 4.335, 23.969], [4.378, 7.631, 19.664], [5.589, 4.333, 23.914], [9.546, 9.584, 23.544], [1.3, 4.296, 20.373], [9.542, 6.083, 23.541], [0.341, 0.836, 23.913], [5.711, 2.705, 19.589], [1.706, 4.335, 22.44], [2.819, 9.585, 22.154], [3.235, 8.258, 14.689], [5.542, 6.084, 21.957], [2.918, 4.026, 16.977], [9.546, 7.826, 19.759], [6.907, 2.924, 18.059], [8.4, 0.836, 23.968], [4.293, 9.585, 23.543], [6.956, 0.835, 22.443], [6.68, 4.348, 20.372], [10.498, 9.645, 19.92], [8.353, 7.74, 18.165], [5.7, 1.432, 15.889], [2.816, 2.585, 22.155], [2.82, 6.084, 22.154], [5.613, 9.425, 19.721], [5.589, 0.836, 23.915], [1.706, 0.834, 22.439], [2.754, 8.111, 18.475], [2.578, 0.98, 16.544], [8.068, 9.585, 22.16], [1.708, 7.834, 22.44], [1.504, 0.813, 20.365], [8.399, 7.832, 23.968], [0.34, 7.836, 23.912], [6.955, 4.334, 22.44], [7.62, 10.119, 13.677], [9.873, 7.257, 15.301], [7.175, 2.859, 16.091], [7.121, 9.993, 15.884], [4.262, 4.393, 13.362], [0.705, 1.953, 18.044], [6.292, 0.839, 20.171], [10.005, 2.752, 19.737], [3.093, 2.933, 14.352], [8.023, 3.282, 14.065], [9.988, 6.909, 17.195], [7.732, 4.888, 15.924], [9.767, 10.484, 12.847], [4.345, 4.702, 19.17], [6.591, 8.184, 12.717], [6.763, 5.722, 13.606], [5.895, 6.36, 15.981], [2.072, 5.005, 12.692], [0.176, 0.305, 16.42], [8.304, 3.131, 10.857], [2.535, 7.41, 11.767], [3.226, 9.969, 13.62], [6.867, 7.853, 20.314], [0.545, 3.446, 13.912], [6.826, 6.326, 18.111]]}, "structure_after_r2SCAN": {"cell_angstrom": [10.5, 10.5, 29.0], "elements": "Si O Si O O Si Si O Si O O O O Si O Si O O O O Si O Si O O Si Si Si O O O O Si O O Si O O O Si O O O Si O Si O O O O O O O Si Si O O O O O O O Si Si Si O Si O O Si O O O Hf O O O Hf Hf O Hf O O O O O O O O O O Hf O O O Hf O O O Hf O O O O O Hf O O O Hf O Hf O Hf Hf O Hf O O O O O Hf Hf O Hf Hf O O O Hf O Hf Hf O O Hf O O O Hf O Hf Hf Th Th O O Th O O O O Th O Sr O Th O Th O O O O Sr O", "tags": "0000110001101111111110100001111010101101010011010100110011100000000011001221112122121221222111111121221122212212212212111222111122122112212221111111111111111111111111", "positions_angstrom": [[4.75, 7.036, 8.378], [2.42, 5.132, 5.632], [0.911, 1.338, 5.897], [9.968, 1.146, 5.128], [3.935, 6.704, 17.124], [7.363, 5.667, 9.036], [4.015, 5.354, 6.01], [6.361, 6.863, 8.588], [9.177, 10.267, 5.561], [10.087, 7.998, 9.372], [3.12, 1.538, 11.523], [8.077, 5.046, 7.731], [7.782, 7.824, 15.537], [3.091, 8.293, 10.482], [6.476, 4.434, 9.608], [3.163, 5.422, 17.826], [2.981, 3.679, 9.97], [8.694, 8.509, 11.587], [3.795, 9.594, 11.106], [2.139, 8.688, 9.225], [1.651, 4.464, 9.23], [4.184, 5.686, 7.619], [1.375, 6.587, 12.519], [8.884, 2.545, 7.843], [4.571, 6.675, 5.222], [6.017, 2.934, 5.985], [1.333, 4.062, 6.226], [3.895, 2.314, 10.337], [0.038, 6.604, 11.597], [5.327, 2.849, 11.081], [10.388, 2.25, 11.969], [9.097, 10.41, 7.201], [7.954, 5.017, 14.14], [2.568, 8.235, 5.241], [1.225, 10.118, 11.748], [8.727, 3.839, 6.87], [1.875, 6.293, 18.344], [6.934, 1.499, 9.523], [7.56, 3.459, 5.78], [9.408, 7.369, 10.727], [10.188, 4.301, 6.232], [4.41, 1.268, 9.156], [1.618, 2.688, 5.391], [0.97, 7.788, 8.594], [1.468, 6.131, 8.986], [9.856, 2.654, 10.553], [4.386, 8.223, 7.318], [9.418, 5.74, 14.04], [6.209, 0.022, 7.237], [9.791, 1.196, 9.701], [0.701, 8.116, 7.059], [10.209, 9.089, 5.041], [3.984, 6.518, 14.093], [2.741, 10.516, 12.059], [6.171, 10.5, 5.607], [0.667, 1.459, 7.497], [8.342, 6.248, 10.171], [0.159, 1.276, 14.32], [4.239, 7.314, 9.866], [5.818, 1.536, 5.146], [7.659, 10.104, 5.031], [1.819, 3.884, 7.747], [4.148, 8.184, 5.695], [5.887, 1.155, 8.347], [1.2, 8.951, 5.755], [4.926, 4.071, 5.592], [9.696, 1.158, 8.087], [5.078, 9.391, 5.106], [0.268, 3.826, 9.844], [6.794, 2.986, 10.276], [1.77, 10.483, 5.767], [5.759, 2.565, 7.556], [8.357, 1.511, 16.024], [4.164, 2.819, 23.399], [0.164, 9.823, 21.811], [4.023, 2.358, 18.292], [5.206, 4.177, 15.275], [3.776, 2.618, 16.063], [6.83, 8.069, 22.296], [8.911, 9.647, 17.286], [4.166, 6.318, 23.398], [3.021, 1.07, 23.821], [3.684, 10.134, 18.756], [5.463, 8.068, 23.769], [1.239, 7.296, 13.981], [0.166, 6.321, 21.811], [5.414, 9.822, 21.812], [2.313, 8.67, 16.317], [0.211, 4.569, 23.766], [7.94, 2.819, 22.008], [7.942, 6.32, 22.006], [2.395, 1.202, 18.496], [9.142, 0.864, 19.72], [1.147, 9.93, 18.21], [5.166, 8.651, 14.976], [5.624, 6.329, 19.679], [9.329, 5.084, 19.135], [10.009, 9.279, 14.673], [8.27, 4.57, 23.819], [0.264, 6.259, 19.661], [5.411, 2.821, 21.812], [3.022, 8.07, 23.82], [1.452, 8.158, 20.101], [6.4, 9.272, 17.835], [0.161, 2.818, 21.808], [9.416, 2.818, 23.395], [3.02, 4.57, 23.824], [4.259, 7.858, 19.536], [5.462, 4.568, 23.768], [9.418, 9.819, 23.399], [1.163, 4.526, 20.216], [9.415, 6.318, 23.396], [0.214, 1.071, 23.768], [5.598, 2.93, 19.44], [1.579, 4.57, 22.295], [2.692, 9.82, 22.009], [3.136, 8.377, 14.633], [5.414, 6.319, 21.811], [2.797, 4.262, 16.794], [9.422, 8.068, 19.664], [6.795, 3.113, 17.909], [8.272, 1.072, 23.823], [4.166, 9.82, 23.398], [6.829, 1.07, 22.297], [6.551, 4.568, 20.225], [10.371, 9.879, 19.8], [8.206, 7.953, 18.103], [5.583, 1.611, 15.748], [2.689, 2.82, 22.01], [2.693, 6.319, 22.009], [5.481, 9.651, 19.587], [5.462, 1.071, 23.77], [1.578, 1.069, 22.294], [2.634, 8.338, 18.374], [2.474, 1.178, 16.431], [7.941, 9.82, 22.015], [1.581, 8.07, 22.294], [1.352, 1.071, 20.223], [8.272, 8.067, 23.822], [0.213, 8.071, 23.767], [6.828, 4.57, 22.294], [7.54, 10.232, 13.554], [9.77, 7.394, 15.25], [7.074, 3.015, 15.944], [6.961, 10.159, 15.758], [4.188, 4.534, 13.252], [0.572, 2.168, 17.883], [6.158, 1.067, 20.027], [9.906, 2.974, 19.61], [3.022, 3.057, 14.229], [7.943, 3.429, 13.912], [9.861, 7.075, 17.146], [7.664, 5.035, 15.785], [9.699, 10.552, 12.772], [4.225, 4.934, 18.991], [6.492, 8.3, 12.649], [6.719, 5.863, 13.455], [5.824, 6.506, 15.866], [1.98, 5.094, 12.608], [0.062, 0.46, 16.326], [8.303, 3.158, 10.801], [2.486, 7.47, 11.705], [3.112, 10.079, 13.563], [6.755, 8.071, 20.154], [0.487, 3.552, 13.887], [6.709, 6.519, 17.981]]}, "run_times": ["melt and quench of 2 cells with the learned potential PET-MAD, 64 runs (166 atoms): 2,112 to 5,669 s each on 4 vCPUs (AMD EPYC, Intel Xeon).", "r²SCAN relaxation, 128 runs (166 atoms): 172 to 1,540 s each on 16 vCPUs (AMD EPYC, Intel Xeon).", "HSE06 single point, 4 runs (166 atoms): 456 to 964 s each on 16 vCPUs (AMD EPYC, Intel Xeon)."]}